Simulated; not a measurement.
{"formula": "Ba2Pd6InSi", "space_group": "R-3m", "property": "optical response and colour of a metal", "method": {"name": "r²SCAN", "program": "dft", "known_error": "In our tests on 21 metals, its reflectance near 633 nm missed the measured one by 4 percentage points in the median, but by 19 to 28 in copper, TiN and AuAl₂, and in an earlier test by 38 in VN."}, "notes": ["The spectrum is that of independent particles, without local fields or spin–orbit coupling. The free electrons' damping isn't calculated, but taken as 0.1 eV. The transitions between bands are smeared by 0.1 eV, and their lifetimes, which would smooth peaks and dips, are left out.", "A reflectance is a flat surface's at normal incidence, and the colour is that of its mirror reflection in daylight. They and ε are means over polarisations. The film is free-standing and has that mean ε, and the sunlight is AM1.5G. The sphere is far smaller than the wavelength, and a value for a range is a mean over photon energy.", "The lowest plasmon is taken as the first energy at which ε₁ rises through zero with an ε₂ under 2, or under 5 if that zero is sharp. The strongest peak of energy loss can lie far higher. Over 8 eV ε₁ often grazes zero, so the plasmon can be many eV wide, and another zero could have counted. Its energy hasn't been tested against measurement."], "values": {"unscreened_plasma_energy_of_free_electrons_eV": 2.06, "least_unscreened_plasma_energy_over_polarisations_eV": 1.66, "polarisation_of_plasmon_and_onset": "across c", "lowest_plasmon_eV": 18.8, "interband_onset_eV": null, "reflectance_percent": {"450 nm": 53, "550 nm": 52, "633 nm": 52, "650 nm": 51}, "permittivity_at_633_nm": {"ε1": -0.86, "ε2": 16}, "interband_ε2": {"0.5 eV": 56, "0.75 eV": 44, "1 eV": 29, "1.25 eV": 30, "1.5 eV": 23, "2 eV": 16, "3 eV": 8.1, "5 eV": 4.1}, "plasmonic_quality_−ε1/ε2_at_633_nm": 0.06, "colour_CIELAB": {"L*": 77, "a*": 0, "b*": 0, "C*": 0}, "sunlight_absorbed_by_an_opaque_piece_percent": 44, "daylight_through_a_10_nm_film_percent": 29, "width_of_hyperbolic_range_eV": 0.0, "absorption_of_a_small_sphere_in_water_um2_per_um3": {"400 to 700 nm": 23, "700 to 1350 nm": 5.6}, "mean_interband_ε2_from_800_to_2500_nm": 35}, "structure": {"cell": {"a": 6.616, "c": 17.868}, "sites": [["Ba", "6c", 0, 0, 0.2832], ["Pd", "18h", 0.1394, 0.8606, 0.1201], ["In", "3a", 0, 0, 0], ["Si", "3b", 0, 0, 0.5]], "relaxed_in": "r²SCAN", "starting_structure": "a calculated one from the Alexandria database"}, "ground_state": {"method": "r²SCAN", "program": "dft", "energy_above_hull_meV_per_atom": 30, "magnetic_order": "none"}, "notes_on_the_results": {"notes": ["The free electrons' plasma energy is 2.06 eV (2.2 across c and 1.7 along c). The plasmon is given for light polarised across c, where the crystal conducts best. That polarisation's ε₁ first rises through zero at 0.20 eV, but with an ε₂ of 128 that is too damped to count as a plasmon. The lowest zero that is sharp, or has little loss, is the plasmon at 18.80 eV.", "For light polarised across c, the ε₂ of the transitions between bands is already over 1 at 0.3 eV, the lowest energy that is looked at, so no onset is given. A clear window, in which it stays under 1 just above the plasmon, is looked for only where the plasmon lies under 5 eV.", "At 633 nm, by axis, ε is −3.6 + 16i across c and 4.6 + 15i along c. Depending on the polarisation, it reflects 55% across c and 45% along c, a contrast of 10 points.", "The absorption of a small sphere of it in water has no strong, clear peak between 0.5 and 5 eV, but rises to 79 μm² per μm³ by 5 eV. The sphere's plasmon needs ε₁ near −3.5 and a small ε₂.", "From 0.61 eV to 1.75 eV, ε₁ is negative for one polarisation and positive for another, and that is the widest of several such stretches. But to count as hyperbolic it has to be larger in size than ε₂ in both, and no such range is 0.05 eV wide. Within that stretch it comes nearest at 1.44 eV, where ε is −7.6 + 27i across c and 6.5 + 23i along c."]}, "run_times": {"this_property": ["r²SCAN single point with independent-particle optics (10 atoms, 320 k-points, 179 bands, k·p interpolation between the k-points): 2.1 min on 4 vCPUs (AMD EPYC)."]}}